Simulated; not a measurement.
{"formula": "RaSbO2At", "space_group": "Cmcm", "property": "effective masses", "method": {"name": "r²SCAN+rVV10 without spin–orbit coupling or phonons, as the bare bands' conductivity masses, averaged over each edge's carriers at 300 K", "program": "The DFT code and BoltzTraP2 26.3.1", "known_error": "Without spin–orbit coupling, masses in compounds of Tl, Pb, Bi, Po or At can be far off, and in our tests on two lead chalcogenides were about four times the measured ones or more."}, "notes": ["A carrier's mass is the harmonic mean over directions.", "The distance to the next band is the least at one k-point, among the states within 0.1 eV of the edge.", "Spin–orbit coupling on its heavy atoms can change the masses markedly.", "Values are capped at 50 mₑ. A heavier mass is only rough, and the interpolation's noise can make it far too light.", "Coordinates of k are in the reciprocal axes of the conventional cell.", "The remaining notes are on the crystal's structure and ground state.", "Nearly all the compounds of At and Ra from which the hull is built are copies of like elements' compounds, so a missing competing phase is likelier than usual.", "Spin–orbit coupling, left out unless a result names it, is strong in At. In our r²SCAN tests it raised four astatides' formation energies by 0.2 eV per At atom, lowered KAtF₄'s by as much, and narrowed the astatides' gaps by up to 0.9 eV.", "The gap in r²SCAN+rVV10 is typically 20 to 30% too narrow, by our tests.", "With spin–orbit coupling a gap in r²SCAN+rVV10 is usually too narrow, so it needn't be nearer the real one than the gap without."], "caution": "Some of these results are doubtful; see the notes after them.", "structure": {"cell": {"a": 6.192, "b": 15.174, "c": 5.662}, "sites": [["Ra", "4c", 0, 0.1052, 0.25], ["Sb", "4c", 0, 0.4415, 0.25], ["O", "8e", 0.2928, 0, 0], ["At", "4c", 0, 0.7459, 0.25]], "relaxed_in": "r²SCAN+rVV10", "starting_structure": "a guess, made by putting other elements into another crystal's structure, with its cell estimated from like compounds, by learned potentials and a fit to DFT's volumes"}, "values": {"electron_mass_mₑ": 0.74, "electron_masses_by_direction_mₑ": {"along c": 0.6, "along a": 0.83, "along b": 0.87}, "electron_density_of_states_mass_mₑ": 1.1, "effective_density_of_conduction_states_at_300_K_per_cm3": 3e+19, "conduction_bottom_at": "near k = (0.32, 0, 0)", "distance_to_the_next_conduction_band_eV": 0.89, "hole_mass_mₑ": 2.7, "hole_masses_by_direction_mₑ": {"along c": 1.6, "along a": 2.1, "along b": "over 50"}, "hole_density_of_states_mass_mₑ": 4.7, "effective_density_of_valence_states_at_300_K_per_cm3": 2.6e+20, "valence_top_at": "near k = (0.5, 0, 0)", "distance_to_the_next_valence_band_eV": 0.34}, "ground_state": {"method": "r²SCAN+rVV10", "program": "dft", "energy_above_hull_meV_per_atom": 0, "magnetic_order": "none"}, "notes_on_the_results": {"notes": ["Holes, whose edge lies at a point near k = (0.5, 0, 0): 1.62 mₑ along c, 2.10 along a and 130 along b, with a harmonic mean of 2.72. Their density-of-states mass, with all bands and valleys, is 4.72 mₑ. At the edge's own wavevector, the next band lies 1.22 eV lower. Among the states within 0.1 eV of the edge, that vertical distance falls to about 0.34 eV.", "With spin–orbit coupling the valence top is at Γ, so the holes' masses may differ from these."]}, "run_times": {"this_property": ["r²SCAN+rVV10 single point with band energies, 2 runs (10 atoms, 36 k-points): 22 s (bands at 2 k-points) and 52 s (bands at 42 k-points) on 4 vCPUs (Intel Xeon).", "r²SCAN+rVV10 single point with band energies, 5 runs (10 atoms, 36 k-points): from 11 s (bands at 74 k-points) to 79 s (bands at 320 k-points) on 16 vCPUs, summing to 3.6 min.", "BoltzTraP2, band interpolation and Boltzmann transport (10 atoms, 4 bands, 596 irreducible k-points): 15 s on 4 vCPUs (Intel Xeon).", "Together these used 64 vCPU-minutes."]}}